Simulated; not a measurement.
{"conductor": "NiAl (CsCl type)", "boundary": "Σ7 (321)[-111] symmetric tilt boundary", "disorientation_deg": 38.2, "guest": "Si in place of Ni", "series": ["The resistance that guests add to the Σ7 (321)[-111] symmetric tilt boundary of NiAl (CsCl type)", "The resistance that Si adds to conductors' grain boundaries"], "method": "Landauer transmission at zero bias between two semi-infinite perfect crystals, from plane-wave PAW DFT in our DFT code, in r²SCAN, PBEsol and LAK (the meta-GGA of Lebeda, Aschebrock and Kümmel), all on one structure. The junction's potential comes from a slab of 132 atoms, with about 15 Å or more of each crystal, k-points that span 38 Å or more, a Gaussian smearing of 0.1 eV and no search for lower electronic states. Each crystal's potential comes from a bulk run of its own. The plane waves fade out smoothly around 480 eV in r²SCAN, 360 eV in PBEsol and 570 eV in LAK. The conductance per area, G, is averaged over the electrons' energies at 300 K, with the atoms at rest, and is summed over 516 inequivalent k-points in r²SCAN, which the program refined. With G₁ and G₂ the perfect crystals' ballistic conductances, the specific resistance is 1/G − (1/G₁ + 1/G₂)/2, a formula that takes the arriving electrons' directions to be randomised. 1 fΩ m² is 10⁻¹⁵ Ω m². Those sizes and methods are of the cell with 3.26 guests per nm². The clean boundary has the same cutoffs, in its own repeat.", "structure_found_by": "The clean boundary is flat, ordered and at 0 K. 787 trials on interatomic potentials, ranked by the learned potential PET-MAD, proposed its forms, at the crystal's own composition. r²SCAN relaxed the best in a periodic bicrystal, whose boundaries are about 13 Å apart, and this is the lowest that ended soundly, or the simplest that ties with it. It was then set between two perfect crystals at r²SCAN's lattice, which were held at the offset of that bicrystal's grains, and r²SCAN relaxed the 20 Å between them again, in a slab with about 7 Å or more of each. At 1.09 guests per nm², a learned potential proposed the guest's sites, r²SCAN relaxed 7 of them, and the lowest sound one was taken. Each denser cell starts from that site in a smaller repeat, with no new search, so it needn't be the lowest form at its coverage, and whether it would form wasn't calculated. Every cell was relaxed as a bicrystal with guests at one of its two boundaries, whose grains could part and slide, and then between perfect crystals as the clean one was. The guests are an ordered array, and not a random one. The dilute guest had no moment over 0.1 μB, so no cell has spin.", "tests": "On 15 ordered grain boundaries in 11 conductors, 25 Å of each crystal in the slab changed the resistance by at most 0.5%. Relaxing a region about 10 Å thicker around each of those boundaries changed its resistance by at most 2%. As a second code, SIESTA with TBtrans repeated 200 of our smaller ordered boundaries in PBEsol, on the same structures and by the same formula. Of those, 95 had a guest, and 183 were drawn at random. It gave no result on 2 more. Our DFT code's whole resistance differed from SIESTA's by a median 1.3%, and by at most 20%. In seven null tests, in which the guest was the host's own atom in a shaken supercell, the resistance came within 1.5% of the clean boundary's, and our margin for a real change is twice that. Without the refined run, what the guests add in the main method moved by a median 0.2% of the clean boundary's resistance, and by at most 3%, in 51 cells of 19 cases. A null test at copper's coherent twin was then 3.6% off, so without that run the margin is 7% at a boundary that reflects under a tenth.", "lab_check": "We found no usable measurement of what a known amount of an impurity adds to a boundary's resistance. On elemental metals' clean boundaries this method missed its lab check, as in earlier studies, since real polycrystals resisted up to several times as much.", "the_dilute_site": {"about": "In r²SCAN, PBEsol and RPBE, on r²SCAN's structures, scaled to each method's lattice, at a fixed length and at 0 K. A negative energy favours the boundary over the guest's lowest such site in the bulk. In 20 tests, twice the area moved such an energy by about 0.04 eV on average (3 to 6% of the mean size), and by 0.2 eV at most. The lab check above isn't of these energies.", "sort": "in place of Ni", "distance_from_the_boundary's_plane_A": 0.86, "segregation_energy_eV": {"r²SCAN": -1.33, "PBEsol": -1.28, "RPBE": -1.2}}, "by_coverage": [{"guests_per_nm2": 1.09, "guests'_spacing_along_their_rows_and_between_those_A": [9.1, 10.1], "doubts": ["Some of these results are doubtful; see the notes after them."], "results": {"r²SCAN": {"specific_resistance_fOhm_m2": 0.872, "conductance_per_fOhm_m2": 0.5463, "perfect_crystal's_ballistic_conductance_per_fOhm_m2": 1.04, "percent_of_channels_reflected": 47.6, "program's_estimate_of_the_k_sum's_error_in_the_conductance_percent": 0.7}, "PBEsol": {"specific_resistance_fOhm_m2": 0.83, "conductance_per_fOhm_m2": 0.5604, "perfect_crystal's_ballistic_conductance_per_fOhm_m2": 1.05, "percent_of_channels_reflected": 46.5, "program's_estimate_of_the_k_sum's_error_in_the_conductance_percent": 0.7}, "LAK": {"specific_resistance_fOhm_m2": 0.931, "conductance_per_fOhm_m2": 0.5292, "perfect_crystal's_ballistic_conductance_per_fOhm_m2": 1.04, "percent_of_channels_reflected": 49.3, "program's_estimate_of_the_k_sum's_error_in_the_conductance_percent": 0.7}}, "clean_boundary's_specific_resistance_fOhm_m2": {"r²SCAN": 0.739, "PBEsol": 0.709, "LAK": 0.79}, "added_resistance_fOhm_m2": {"r²SCAN": 0.133, "PBEsol": 0.121, "LAK": 0.14}, "added_as_percent_of_the_clean": {"r²SCAN": 18, "PBEsol": 17, "LAK": 18}, "agreement": "All 3 methods with a value have it raise the resistance, by 17% to 18%.", "in_r²SCAN": {"guest's_neighbours_within_1.25_times_its_shortest_bonds_A": {"Ni": [2.33, 2.37, 2.41, 2.78], "Al": [2.46, 2.47, 2.56, 2.61]}, "widening_over_the_clean_boundary_A": 0.1, "grains'_slide_from_the_start_A": 0.07, "largest_change_in_a_distance_under_3.5_A_from_the_start_A": 0.05, "guest's_Bader_charge_e": -1.11}, "notes_on_the_results": {"doubts": ["In r²SCAN and PBEsol and LAK this cell or the clean one lacks the second, refined self-consistent run, so their difference is less sure."]}}, {"guests_per_nm2": 3.26, "guests'_spacing_along_their_rows_and_between_those_A": [5.0, 6.2], "doubts": ["Some of these results are doubtful; see the notes after them."], "results": {"r²SCAN": {"specific_resistance_fOhm_m2": 0.944, "conductance_per_fOhm_m2": 0.5262, "perfect_crystal's_ballistic_conductance_per_fOhm_m2": 1.05, "percent_of_channels_reflected": 49.7, "program's_estimate_of_the_k_sum's_error_in_the_conductance_percent": 0.7}, "PBEsol": {"specific_resistance_fOhm_m2": 0.889, "conductance_per_fOhm_m2": 0.5429, "perfect_crystal's_ballistic_conductance_per_fOhm_m2": 1.05, "percent_of_channels_reflected": 48.3, "program's_estimate_of_the_k_sum's_error_in_the_conductance_percent": 0.7}, "LAK": {"specific_resistance_fOhm_m2": 0.998, "conductance_per_fOhm_m2": 0.5108, "perfect_crystal's_ballistic_conductance_per_fOhm_m2": 1.04, "percent_of_channels_reflected": 51.0, "program's_estimate_of_the_k_sum's_error_in_the_conductance_percent": 0.7}}, "clean_boundary's_specific_resistance_fOhm_m2": {"r²SCAN": 0.739, "PBEsol": 0.709, "LAK": 0.79}, "added_resistance_fOhm_m2": {"r²SCAN": 0.205, "PBEsol": 0.179, "LAK": 0.208}, "added_as_percent_of_the_clean": {"r²SCAN": 28, "PBEsol": 25, "LAK": 26}, "agreement": "All 3 methods with a value have it raise the resistance, by 25% to 28%.", "in_r²SCAN": {"guest's_neighbours_within_1.25_times_its_shortest_bonds_A": {"Ni": [2.29, 2.33, 2.49, 2.53], "Al": [2.48, 2.53, 2.61, 2.67]}, "widening_over_the_clean_boundary_A": 0.29, "grains'_slide_from_the_start_A": 0.62, "largest_change_in_a_distance_under_3.5_A_from_the_start_A": 0.73, "guest's_Bader_charge_e": "left out, as the program doubted its basins"}, "notes_on_the_results": {"doubts": ["From its start at the searched site the grains slid by 0.6 Å, and neighbours' distances changed by up to 0.7 Å. So the boundary has changed its form, and the added resistance includes that.", "In r²SCAN and PBEsol and LAK this cell or the clean one lacks the second, refined self-consistent run, so their difference is less sure."]}}], "the_boundary": {"about": "In r²SCAN, for the clean boundary in the periodic bicrystal. A bond joins unlike atoms within 3.1 Å. An atom is disturbed if its neighbours lie, as a root mean square, over a tenth of the shortest bond from their places in either grain.", "lattice_constants_A": [2.864, 2.864, 2.864], "energy_J_m2": 1.101, "excess_volume_A3_per_A2": 0.23, "repeat's_area_A2": 30.7, "the_boundary's_plane_is": "no mirror or glide plane", "disturbed_atoms_per_nm2": 52.1, "net_bonds_missing_per_nm2": 16.3, "shortest_distances_A": {"bicrystal": {"Al–Al": 2.64, "Al–Ni": 2.34, "Ni–Ni": 2.56}, "bulk": {"Al–Al": 2.86, "Al–Ni": 2.48, "Ni–Ni": 2.86}}}, "structure_at_3.26_guests_per_nm2": {"guest's_place_among_the_atoms_between_counted_from_0": 23, "repeat_in_the_plane_A": [[4.9602, 0.0, 0.0], [1.6534, 6.1864, 0.0]], "lower_crystal": {"fills_the_heights_below_A": 3.189, "vectors_A": [[-4.9602, 0.0, 0.0], [-1.6534, -6.1864, 0.0], [1.6534, 2.2094, 0.7654]], "atoms_A": [["Ni", 4.912, 4.248, 6.633], ["Al", 5.738, 4.69, 8.93]]}, "atoms_between_A": [["Al", 2.427, 1.601, 3.57], ["Ni", 4.908, 1.597, 3.575], ["Al", 4.082, 3.81, 4.342], ["Ni", 1.599, 3.809, 4.347], ["Al", 5.734, 6.017, 5.108], ["Ni", 3.251, 6.026, 5.092], ["Al", 0.768, 2.039, 5.877], ["Ni", 3.247, 2.043, 5.856], ["Ni", 4.911, 4.247, 6.654], ["Al", 2.431, 4.255, 6.638], ["Al", 2.408, 0.278, 7.378], ["Ni", 4.883, 0.267, 7.416], ["Al", 4.074, 2.48, 8.152], ["Ni", 1.599, 2.496, 8.189], ["Ni", 3.32, 4.682, 8.931], ["Al", 5.765, 4.706, 8.955], ["Ni", 3.166, 0.75, 9.66], ["Al", 0.743, 0.675, 9.681], ["Ni", 4.868, 2.913, 10.446], ["Al", 2.371, 3.023, 10.496], ["Al", 4.241, 5.104, 11.305], ["Al", 4.11, 1.181, 11.814], ["Ni", 1.666, 1.15, 11.908], ["Si", 1.965, 5.348, 12.677], ["Ni", 3.108, 3.325, 12.816], ["Al", 5.537, 3.17, 13.036], ["Al", 2.972, 1.059, 14.096], ["Ni", 0.495, 0.932, 14.118], ["Al", 3.238, 4.95, 14.822], ["Ni", 5.699, 5.031, 14.825], ["Ni", 4.139, 2.827, 15.38], ["Al", 1.597, 2.794, 15.581], ["Ni", 2.337, 0.545, 16.352], ["Al", 4.82, 0.588, 16.371], ["Al", 4.862, 4.531, 17.09], ["Ni", 2.378, 4.544, 17.097], ["Al", 3.221, 2.348, 17.828], ["Ni", 0.739, 2.342, 17.859], ["Ni", 4.004, 0.139, 18.633], ["Al", 1.536, 0.13, 18.639], ["Ni", 4.025, 4.107, 19.379], ["Al", 1.549, 4.109, 19.391], ["Ni", 2.385, 1.9, 20.157], ["Al", 4.86, 1.9, 20.153], ["Al", 4.855, 5.872, 20.924], ["Ni", 2.373, 5.873, 20.931], ["Al", 3.212, 3.664, 21.684], ["Ni", 5.693, 3.661, 21.686], ["Al", 1.561, 1.454, 22.453], ["Ni", 4.042, 1.454, 22.451], ["Al", 1.556, 5.431, 23.222], ["Ni", 4.036, 5.43, 23.217]], "upper_crystal": {"fills_the_heights_above_A": 23.602, "vectors_A": [[4.9602, 0.0, 0.0], [1.6534, 6.1864, 0.0], [-1.6534, -2.2094, 0.7654]], "atoms_A": [["Ni", 2.388, 1.897, 20.158], ["Al", 1.561, 1.455, 22.454]]}}, "run_times": ["r²SCAN relaxation between two leads, in our DFT code (88 atoms): 15 s on one H200.", "r²SCAN relaxation of a bicrystal and its third vector, in our DFT code (204 atoms): 15 s on one H100.", "r²SCAN relaxation of a bicrystal and its third vector, in our DFT code (204 atoms): 167 s on 32 vCPUs (AMD EPYC 9755).", "r²SCAN relaxation between two leads, in our DFT code, 2 runs (88 to 258 atoms): 12 to 28 s each on one H100.", "r²SCAN transmission in our DFT code, 2 runs (132 to 390 atoms): 69 to 281 s each on one H100.", "PBEsol transmission in our DFT code, 2 runs (132 to 390 atoms): 67 to 225 s each on one H100.", "LAK transmission in our DFT code, 2 runs (132 to 390 atoms): 155 to 792 s each on one H100.", "r²SCAN transmission in our DFT code (132 atoms): 1,611 s on 32 vCPUs (AMD EPYC 9755).", "PBEsol transmission in our DFT code (132 atoms): 556 s on 32 vCPUs (AMD EPYC).", "LAK transmission in our DFT code (132 atoms): 3,815 s on 32 vCPUs (AMD EPYC 9755).", "r²SCAN relaxation of a bicrystal and its third vector, in our DFT code, 2 runs (68 atoms): 216 to 250 s each on 16 vCPUs (Intel Xeon)."]}